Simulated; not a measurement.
{"formula": "Sr2UVO6", "space_group": "P2_1/c", "property": "band gap", "method": {"name": "HSE06, without phonons or spin–orbit coupling", "program": "dft", "known_error": "We have no test on such magnets, and in our tests on four magnetic dioxides of actinides HSE06 missed the measured gap by 0.3 eV on average."}, "notes": ["Excitations within a partly filled d shell can absorb light far below this gap.", "Spin–orbit coupling, which is left out, splits a partly filled f shell, and may change this gap markedly.", "Coordinates of k are in the reciprocal axes of the conventional cell.", "The remaining notes are on the crystal's structure and ground state.", "The ground state's moments on uranium are the spins alone, without the orbital moments that spin–orbit coupling brings. The real moments on uranium, and their order, may be quite different, or they may vanish.", "r²SCAN+U can choose the wrong magnetic order, or give one to a crystal that really has none."], "caution": "The crystal's structure or ground state is in some doubt; see the notes after the results.", "structure": {"cell": {"a": 5.763, "b": 5.781, "c": 10.036, "beta": 124.69}, "sites": [["Sr", "4e", 0.2576, 0.0304, 0.7515], ["U", "2a", 0, 0, 0], ["V", "2d", 0.5, 0, 0.5], ["O", "4e", 0.1835, 0.0153, 0.2522], ["O", "4e", 0.2601, 0.7052, 0.0364], ["O", "4e", 0.3312, 0.2222, 0.0347]], "relaxed_in": "r²SCAN+U (U = 1 eV on uranium and 1 eV on V)", "starting_structure": "a calculated one from the Alexandria database"}, "values": {"band_gap_eV": 2.99, "gap_type": "indirect", "valence_top_at": "zone-boundary point k = (0.5, 0.5, 0)", "conduction_bottom_at": "zone-boundary point k = (0, 0, 0.5)", "least_direct_gap_eV": 3.03, "least_direct_gap_at": "zone-boundary point k = (0, 0, 0.5)", "band_gap_with_spin_orbit_eV": null, "sizes_of_the_largest_moments_within_atomic_spheres_μB": {"V": 1.53, "U": 0.86}}, "ground_state": {"method": "r²SCAN+U", "program": "dft", "energy_above_hull_meV_per_atom": 0, "band_gap_eV": 1.5, "band_gap_with_spin_orbit_eV": 1.48, "magnetic_order": "antiferromagnetic", "kind_of_order_is_decided_in_this_method": false}, "notes_on_the_results": {"notes": ["HSE06 with spin–orbit coupling isn't set up here for magnets. The change that the coupling makes in r²SCAN+U would leave a gap of 2.97 eV, but what it does to this partly filled shell there needn't hold in HSE06.", "The remaining notes are on the crystal's structure and ground state.", "The magnetic order is undecided, since the lowest states are too close to rank with confidence.", "The gap depends on the order: in r²SCAN+U and on the same k-points, another state, with a net moment of 3.0 μB per formula unit, has a gap that is 0.35 eV narrower."]}, "run_times": {"this_property": ["HSE06 single point with band energies, 2 runs (20 atoms, 24 k-points, bands at 5 k-points, spin-polarised): 9.3 to 15 min each on 16 vCPUs (Intel Xeon).", "PBEsol+U single point, 2 runs (20 atoms, 8 k-points, spin-polarised): 15 to 27 s each on 4 vCPUs (Intel Xeon).", "PBEsol+U search for the lowest filling of the orbitals (20 atoms, 8 k-points, spin-polarised, light settings): 94 s on 4 vCPUs (Intel Xeon).", "Together these used 6.6 vCPU-hours."]}}